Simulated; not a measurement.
{"formula": "MgCd2ZnO4", "space_group": "Imma", "property": "point defect", "of": {"defect": "O vacancy", "site": ["O", "8i", 0.2314, 0.25, 0.4894]}, "method": {"name": "DD-RSH-CAM supercell at one k-point, with the atoms held where r²SCAN left them after a search in PBEsol, and corrected for its size", "program": "VASP 6.6.1, with our DFT code for the band gap and the permittivities, and pydefect 0.10.1 for the correction", "known_error": "Seven anion vacancies' levels were 0.2 eV from measured ones on average."}, "notes": ["The remaining notes are on the crystal's structure and ground state.", "The gap of an oxide of Zn, Cd, In or tetravalent Sn in r²SCAN is often half the real one."], "caution": "Some of these results are doubtful; see the notes after them.", "values": {"host_band_gap_eV": 2.9, "stable_charges": [2, 1, 0], "further_charges_may_be_stable": true, "transition_levels": [{"charges": "+2/+1", "above_valence_band_eV": 2.33, "below_conduction_band_eV": 0.57}, {"charges": "+1/0", "above_valence_band_eV": 2.49, "below_conduction_band_eV": 0.41}]}, "structure": {"cell": {"a": 6.327, "b": 6.345, "c": 8.975}, "sites": [["Mg", "4c", 0.25, 0.25, 0.25], ["Cd", "4a", 0, 0, 0], ["Cd", "4d", 0.25, 0.25, 0.75], ["Zn", "4b", 0, 0, 0.5], ["O", "8h", 0, 0.0206, 0.2577], ["O", "8i", 0.2314, 0.25, 0.4894]], "relaxed_in": "r²SCAN", "starting_structure": "a calculated one from the Alexandria database"}, "ground_state": {"method": "r²SCAN", "program": "our DFT code", "energy_above_hull_meV_per_atom": 77, "magnetic_order": "none"}, "notes_on_the_results": {"notes": ["Charges from +2 to 0 were calculated, in a supercell of 96 atoms whose images lie 11.0 Å apart. There, at one mean-value k-point, away from Γ, VASP relaxed seven defect structures with PBEsol, and then, with r²SCAN, the best at each charge that the defect held. A relaxation stops, often at its first step in the second functional, once it is predicted to gain under 4 meV more in the first or 8 meV in the second, and that gain is counted. One that runs out of steps may have up to 50 meV left. The size correction (after Kumagai and Oba) uses a static permittivity of 17.7 to 18.5 by axis. Of two sites it is on the one that is lowest at a charge of +2, by 0.29 eV in PBEsol. Its other charges were started only there, and on another site its levels may differ.", "VASP then ran DD-RSH-CAM on three of the defect's structures and on the perfect cell, with the atoms held. Those are the states that were stable in r²SCAN or might become so, and the hybrid hasn't tested any other charge. The valence-band top is the perfect cell's highest level, moved by r²SCAN's step from its k-point to the true top, and the gap of 2.9 eV is DD-RSH-CAM's by our DFT code. DD-RSH-CAM's share of exact exchange falls from 100% at short range to 21% at long range, which is the inverse of the crystal's electronic permittivity, and is half way between at 0.3 Å.", "As the Fermi level rises through the gap, the defect's charge goes from +2 to +1, then 0. (+2/+1) lies 2.33 eV above the valence-band top and 0.57 eV below the conduction-band bottom. (+1/0) lies 2.49 eV above the valence-band top and 0.41 eV below the conduction-band bottom. No negative state was found to be stable in the gap.", "Counting from the valence-band top, the study from r²SCAN's energies, in HSE06's gap of 1.9 eV, has (+2/+1) at 1.73 eV; (+1/0) at 1.84 eV. That puts (+2/+1) 0.19 eV and (+1/0) 0.08 eV below HSE06's conduction-band bottom.", "At a charge of +2, its nearest Mg (at first 2.15 Å away) moves about 0.2 Å outwards, its 2 nearest Zn (at first 2.16 Å away) move about 0.15 Å outwards, and its 3 nearest Cd (at first 2.33 Å away) move about 0.05 Å outwards. At a charge of +1, with one unpaired electron and 61% of the atoms' spin on five O and three Cd, its nearest Mg (at first 2.15 Å away) moves about 0.2 Å outwards, its 2 nearest Zn (at first 2.16 Å away) move about 0.15 Å outwards, and its 3 nearest Cd (at first 2.33 Å away) move about 0.05 Å inwards. At a charge of 0, its nearest Mg (at first 2.15 Å away) moves about 0.15 Å outwards, its 2 nearest Zn (at first 2.16 Å away) move about 0.1 Å outwards, and its 3 nearest Cd (at first 2.33 Å away) move about 0.2 Å inwards.", "No run was made at a negative charge, since the search stops where PBEsol shows no level of the defect's own for more electrons, so such a state isn't ruled out.", "The charge +1 is stable by only 0.08 eV, which is within this method's error, so it may not be stable at all. In our tests on nine oxides of Zn, Cd or main-group metals, DD-RSH-CAM's gap was always wider than the measured one, by 0.7 eV on average. So this gap may be too wide, and levels may lie nearer one edge or both than is given."]}, "run_times": {"this_property": ["Our DFT code, r²SCAN DFPT permittivity and Born charges with their ground state (16 atoms, 5×5×5 k-mesh, 7×7×7 k-mesh for the density and further k-points of its own for the field's response): 1.7 min on 16 vCPUs (AMD EPYC).", "Our DFT code, RPA@r²SCAN dielectric matrix at one q-point with its ground state (16 atoms, 4 k-points, 751 empty bands, 150 eV screening cutoff): 25 s on 16 vCPUs (Intel Xeon).", "Our DFT code, DD-RSH-CAM single point (16 atoms, 75 k-points): 58 s on 16 vCPUs (Intel Xeon).", "Our DFT code, DD-RSH-CAM's screened stand-in single point with band energies, 2 runs (16 atoms, 75 k-points): 1.9 min (bands at 1 k-point) and 3.6 min (bands at 3 k-points) on 16 vCPUs (Intel Xeon).", "Our DFT code, r²SCAN single point (16 atoms, 4×4×4 k-mesh): 14 s on 4 vCPUs (Intel Xeon Platinum 8488C).", "Our DFT code, HSE06 single point with band energies, 2 runs (16 atoms, 75 k-points): 45 s (bands at 3 k-points) and 59 s (bands at 1 k-point) on 16 vCPUs (AMD EPYC).", "Our DFT code, r²SCAN single point with band energies (16 atoms, 5×5×5 k-mesh, bands at 4 k-points): 6 s on 16 vCPUs (AMD EPYC).", "Our DFT code, r²SCAN DFPT Γ-point phonons, permittivity and Born charges with their ground state (16 atoms, 5×5×5 k-mesh, 7×7×7 k-mesh for the density and further k-points of its own for the field's response): 96 s on 16 vCPUs (AMD EPYC).", "pydefect, finite-size charge corrections, 9 runs: 2 s each on 4 vCPUs, summing to 18 s.", "Its runs, timed or not, include those on the perfect crystal, and the semilocal search for the defect's structures."]}}